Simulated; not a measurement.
{"formula": "C6H6NO5P", "space_group": "Fdd2", "property": "effective masses", "method": {"name": "r²SCAN+rVV10 without spin–orbit coupling or phonons, as the bare bands' conductivity masses, averaged over each edge's carriers at 300 K", "program": "The DFT code and BoltzTraP2 26.3.1"}, "notes": ["A carrier's mass is the harmonic mean over directions.", "The distance to the next band is the least at one k-point, among the states within 0.1 eV of the edge.", "A density-of-states mass gives the effective density of states at 300 K, and can lie under the conductivity mass where a band isn't parabolic.", "Values are capped at 50 mₑ. A heavier mass is only rough, and the interpolation's noise can make it far too light.", "Coordinates of k are in the reciprocal axes of the conventional cell.", "The remaining notes are on the crystal's structure and ground state.", "In a crystal of molecules, the gap in r²SCAN+rVV10 was typically 35 to 45% narrower than by G₀W₀ in our tests."], "caution": "Some of these results are doubtful; see the notes after them.", "structure": {"cell": {"a": 19.426, "b": 28.928, "c": 5.133}, "sites": [["C", "16b", 0.0037, 0.0899, 0], ["C", "16b", 0.0529, 0.0831, 0.2202], ["C", "16b", 0.0723, 0.121, 0.3674], ["C", "16b", 0.0798, 0.0398, 0.2828], ["C", "16b", 0.1067, 0.3242, 0.8795], ["C", "16b", 0.1255, 0.0349, 0.4903], ["H", "16b", 0.0359, 0.2487, 0.1741], ["H", "16b", 0.045, 0.4444, 0.233], ["H", "16b", 0.0544, 0.1559, 0.3313], ["H", "16b", 0.0648, 0.0099, 0.1692], ["H", "16b", 0.0713, 0.3242, 1.0433], ["H", "16b", 0.1195, 0.3957, 0.9181], ["P", "16b", 0.0908, 0.2283, 0.8266], ["O", "16b", 0.0085, 0.4488, 0.3746], ["O", "16b", 0.0208, 0.3725, 0.4465], ["O", "16b", 0.0261, 0.2196, 0.6769], ["O", "16b", 0.0797, 0.2308, 0.129], ["O", "16b", 0.1008, 0.4444, 0.027], ["N", "16b", 0.1161, 0.1153, 0.5654]], "relaxed_in": "r²SCAN+rVV10", "starting_structure": "a measured one from the Crystallography Open Database"}, "values": {"electron_mass_mₑ": 6.7, "electron_masses_by_direction_mₑ": {"along c": 2.5, "along a": 22, "along b": "over 50"}, "electron_density_of_states_mass_mₑ": 11, "effective_density_of_conduction_states_at_300_K_per_cm3": 8.6e+20, "conduction_bottom_at": "zone-boundary point k = (1, 1, 0)", "distance_to_the_next_conduction_band_eV": 0.0, "hole_mass_mₑ": 28, "hole_masses_by_direction_mₑ": {"along c": 27, "along b": 28, "along a": 29}, "hole_density_of_states_mass_mₑ": 21, "effective_density_of_valence_states_at_300_K_per_cm3": 2.4e+21, "valence_top_at": "near k = (1, 1, 0.39)", "distance_to_the_next_valence_band_eV": 0.0}, "ground_state": {"method": "r²SCAN+rVV10", "program": "dft", "energy_above_hull_meV_per_atom": 198, "magnetic_order": "none"}, "notes_on_the_results": {"notes": ["Electrons, whose edge lies at the zone-boundary point k = (1, 1, 0): 2.53 mₑ along c, 21.8 along a and 170 along b, with a harmonic mean of 6.71. Their density-of-states mass, with all bands and valleys, is 10.5 mₑ. Two bands meet at the edge, to within 5 meV.", "The valence band comes within 0.02 eV of its top at the zone-boundary point k = (1, 1, 0) too.", "HSE06 puts the valence top near k = (0.29, 0.16, 0.5), so the holes' masses may differ from these.", "A check of the slopes at some points suggests that the interpolation makes the holes about 11% too heavy."], "on_the_method": {"known_error": "We have no test on crystals of molecules or on bands as narrow as its electrons' and holes', whose masses depend strongly on the functional, and whose real carriers often hop as small polarons."}}, "run_times": {"this_property": ["r²SCAN+rVV10 single point with band energies, 5 runs (76 atoms, 20 k-points): from 7 s (bands at 1 k-point) to 4.6 min (bands at 320 k-points) on 16 vCPUs, summing to 13 min.", "BoltzTraP2, band interpolation and Boltzmann transport (76 atoms, 18 bands, 172 irreducible k-points): 5 s on 4 vCPUs (AMD EPYC).", "Together these used 3.5 vCPU-hours."]}}